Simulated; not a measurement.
{"formula": "ScInSe2", "space_group": "R3m", "property": "point defect", "of": {"defect": "interstitial Se"}, "method": {"name": "HSE06 supercell at one k-point, with the atoms held where r²SCAN+rVV10 left them after a search in PBEsol, and corrected for its size", "program": "VASP 6.6.1, with our DFT code for the band gap and the permittivities, and pydefect 0.10.1 for the correction", "known_error": "This sort of defect wasn't checked systematically, but donors' levels deeper than 0.1 eV were 0.3 eV from measured ones on average, and anion vacancies' 0.5 eV; those tests had no host whose gap r²SCAN closes."}, "notes": ["Only its likeliest places were calculated, so a lower one may have been missed. Only the nearest neighbours are listed, so longer bonds may be left out."], "caution": "Some of these results are doubtful; see the notes after them.", "structure": {"cell": {"a": 3.869, "c": 23.192}, "sites": [["Sc", "3a", 0, 0, 0], ["In", "3a", 0, 0, 0.168], ["Se", "3a", 0, 0, 0.3999], ["Se", "3a", 0, 0, 0.6007]], "relaxed_in": "r²SCAN+rVV10", "starting_structure": "a calculated one from the Alexandria database"}, "values": {"host_band_gap_eV": 0.4}, "ground_state": {"method": "r²SCAN+rVV10", "program": "our DFT code", "energy_above_hull_meV_per_atom": 46, "magnetic_order": "none"}, "notes_on_the_results": {"notes": ["Charges from 0 to −2 were calculated, in a supercell of 48 atoms whose images lie 11.2 Å apart. There, at one mean-value k-point, away from Γ, VASP relaxed ten defect structures with PBEsol, and then, with r²SCAN+rVV10, the best at each charge that the defect held. A relaxation stops, often at its first step in the second functional, once it is predicted to gain under 4 meV more in the first or 8 meV in the second, and that gain is counted. One that runs out of steps may have up to 50 meV left. The size correction (after Kumagai and Oba) uses a static permittivity of 31 to 83 by axis. That permittivity may not be converged.", "VASP then ran HSE06 on three of the defect's structures and on the perfect cell, with the atoms held. Those are the states that were stable in r²SCAN or might become so, and the hybrid hasn't tested any other charge. The valence-band top is the perfect cell's highest level, moved by r²SCAN's step from its k-point to the true top, and the gap of 0.4 eV is HSE06's by our DFT code.", "A carrier that is widely spread in r²SCAN isn't shown to be localised in the hybrid. In so small a cell its exchange with itself and the size correction then make its level too deep, so that isn't settled. In our tests such acceptors came out 0.15 to 0.35 eV deeper than measured.", "As the Fermi level rises through the gap, the defect's charge seems to go from 0 to −2. (0/−2) isn't settled, and came out 0.13 eV above the valence-band top and 0.26 eV below the conduction-band bottom. It takes more than one electron at once (negative U), and there the charge −1 lies 0.13 eV higher by a hydrogen-like estimate. No positive state was found to be stable in the gap.", "Counting from the valence-band top, the study from r²SCAN+rVV10's energies, in the same gap, has (0/−1) shallow, under 0.01 eV from the valence-band top by a hydrogen-like model; (−1/−2) shallow, under 0.01 eV from the valence-band top by a hydrogen-like model.", "At a charge of −2, it has 3 In at 2.70 to 2.79 Å, 1 Sc at 2.89 Å and 3 Se at 3.10 to 3.23 Å, and one In atom has moved 1.1 Å away from it. At a charge of 0, it has 2 Se at 2.52 to 2.64 Å and 3 In at 2.96 Å, and 3 In atoms have moved 0.6 to 0.8 Å away from it.", "No run was made at a positive charge, since the search stops where PBEsol shows no level of the defect's own for more holes, so such a state isn't ruled out. That near the conduction-band bottom, and at so high a charge, (0/−2) may not lie in the gap at all, given the error of the correction for the cell's size.", "The remaining notes are on the crystal's structure and ground state.", "Another structure of this formula, one built by analogy with a form of TlScSe₂, in space group R-3m, lies 10 meV per atom below the crystal.", "In r²SCAN+rVV10, a gap as narrow as this crystal's is often half the real one, or less."]}, "run_times": {"this_property": ["Our DFT code, r²SCAN single point, 3 runs (4 atoms): from 7 s (100 k-points) to 36 s (2,646 k-points) on 4 vCPUs (AMD EPYC), summing to 52 s.", "Our DFT code, r²SCAN single point with band energies, 3 runs (4 atoms, 256 k-points): from 11 s (bands at 19 k-points) to 20 s (bands at 151 k-points) on 4 vCPUs (AMD EPYC), summing to 43 s.", "Our DFT code, HSE06 single point with band energies (4 atoms, 196 k-points, bands at 2 k-points): 53 s on 16 vCPUs (AMD EPYC).", "Our DFT code, r²SCAN single point with band energies (4 atoms, 256 k-points, bands at 4 k-points): 7 s on 4 vCPUs (AMD EPYC).", "Our DFT code, r²SCAN DFPT Γ-point phonons, permittivity and Born charges with their ground state (4 atoms, 256 k-points, 500-point k-mesh for the density and further k-points of its own for the field's response): 35 s on 16 vCPUs (AMD EPYC).", "Our DFT code, r²SCAN DFPT Γ-point phonons with their ground state (4 atoms, 1,323 k-points): 27 s on 16 vCPUs (AMD EPYC).", "pydefect, finite-size charge corrections, 8 runs: 2 to 3 s each on 4 vCPUs, summing to 20 s.", "Its runs, timed or not, include those on the perfect crystal, and the semilocal search for the defect's structures."]}}